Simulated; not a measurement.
{"formula": "TlSeS", "space_group": "C2", "property": "relaxed structure and formation energy", "method": {"name": "r²SCAN+rVV10", "program": "our DFT code", "known_error": "On compounds with a large volume per atom in our tests, it missed measured formation enthalpies by 0.06 eV per atom and volumes by 1.7% on average. Its competing phases and elements may have used any of our builds. Put on one zero, their energies agreed within 0.13 meV per atom in nine of ten, but about one magnetic run in fifty ended in another state."}, "notes": ["A learned potential took the relaxation's first steps, and DFT finished it. No distortion of lower symmetry was looked for, except any that an order of spins or orbitals brings, so the crystal may be unstable against one.", "The values with spin–orbit coupling rest on a further run, with no atom moved. All the others leave it out. In our tests on six compounds, our DFT code and VASP differed by 0.01 eV per atom on average in the coupling's effect on the formation energy.", "The hull is built from a list of measured and predicted phases of these elements, in the same method. Most of those were relaxed by a learned potential and then loosely by DFT, which in a few left the potential's cell as it was.", "Without spin–orbit coupling, which lowers free atoms of Tl, Pb, Bi and Po, the cohesive energy is too high.", "The formation energy is relative to hcp Tl, trigonal Se and orthorhombic S₈.", "Our list of phases has no other structure of this formula, so none was compared.", "Without spin–orbit coupling, a narrow gap in r²SCAN+rVV10 of a compound of Sb, Te, Hg or Tl can be too wide as well as too narrow.", "With spin–orbit coupling a gap in r²SCAN+rVV10 is usually too narrow, so it needn't be nearer the real one than the gap without."], "values": {"formation_energy_eV_per_atom": -0.207, "energy_above_hull_meV_per_atom": 40, "cohesive_energy_eV_per_atom": 2.92, "band_gap_eV": 1.08, "gap_is_direct": false, "least_direct_gap_eV": 1.29, "density_g_per_cm3": 6.51, "volume_Å3_per_atom": 26.82, "magnetic_order": "none", "formation_energy_with_spin_orbit_eV_per_atom": -0.16, "band_gap_with_spin_orbit_eV": 0.91, "least_direct_gap_with_spin_orbit_eV": 1.15, "dimensions_of_bonding": 3, "is_polar": true, "nearest_neighbours_Å": {"S–S": 2.06, "Se–S": 2.27, "Tl–S": 3.2}, "neighbours": {"Tl": "1 S at 3.20 Å, 5 Se at 3.33 to 3.53 Å and 2 Tl at 3.36 and 3.41 Å [1 more S at 3.58 Å]", "Se": "1 S at 2.27 Å and 5 Tl at 3.33 to 3.53 Å", "S": "1 S at 2.06 Å, 1 Se at 2.27 Å (S–S–Se 106°) and 1 Tl at 3.20 Å"}, "lowest_mixture_of_other_formulas": [{"formula": "TlSe", "space_group": "I4/mcm", "share_of_atoms": 0.667, "formation_energy_eV_per_atom": -0.371, "structure_is_from": "the Materials Project"}, {"formula": "S", "share_of_atoms": 0.333}], "energy_above_that_mixture_meV_per_atom": 40}, "structure": {"cell": {"a": 9.474, "b": 7.716, "c": 5.224, "beta": 122.55}, "sites": [["Tl", "4c", 0.1347, 0, 0.3782], ["Se", "4c", 0.225, 0.2662, 0.9758], ["S", "4c", 0.0319, 0.4798, 0.8396]], "relaxed_in": "r²SCAN+rVV10", "before_relaxation": {"source": "a calculated one from the Alexandria database", "space_group": "C2", "cell": {"a": 9.47, "b": 7.917, "c": 5.364, "beta": 121.7}, "sites": [["Tl", "4c", 0.1382, 0, 0.3779], ["Se", "4c", 0.2282, 0.2604, 0.98], ["S", "4c", 0.0369, 0.4729, 0.8493]]}}, "notes_on_the_results": {"notes": ["The relaxed crystal is itself among the listed phases, one from Alexandria.", "No moments survive from a start with parallel spins.", "The band gap is indirect, from the zone-boundary point k = (1, 0, −0.5) to a point near k = (0.42, 0, 0.33). The least direct gap lies at a point near k = (0.85, 0, −0.55). Here k is in the reciprocal axes of the conventional cell."]}, "run_times": {"relaxation_and_ground_state": ["The learned potential PET-MAD, first guess at the structure, which DFT may not use (6 atoms): 13 s on 4 vCPUs (AMD EPYC).", "Our DFT code, r²SCAN+rVV10 single point, 2 runs (6 atoms): 5 s (45 k-points) and 6 s (48 k-points, spin-polarised) on 4 vCPUs.", "Our DFT code, r²SCAN+rVV10 relaxation, 2 runs (6 atoms): 13 s (48 k-points, 9 steps) and 23 s (252 k-points, 6 steps) on 4 vCPUs.", "Our DFT code, r²SCAN+rVV10 single point with band energies (6 atoms, 75 k-points, bands at 115 k-points): 12 s on 16 vCPUs (Intel Xeon).", "Our DFT code, r²SCAN+rVV10 single point with band energies, 2 runs (6 atoms, 75 k-points): 9 s (bands at 72 k-points) and 9 s (bands at 60 k-points) on 4 vCPUs (Intel Xeon 6975P-C).", "Our DFT code, r²SCAN+rVV10+SOC single point with band energies (6 atoms, 45 k-points, bands at 14 k-points): 3 s on one H100 GPU.", "Our DFT code, r²SCAN+rVV10+SOC single point with band energies (6 atoms, 45 k-points, with a search for the band edges over many further k-points): 7 s on 16 vCPUs (AMD EPYC).", "Together these used 10 vCPU-minutes and 3 s of an H100."]}}